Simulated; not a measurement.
{"formula": "La6RuBi2", "space_group": "P-62m", "property": "magnetic ground state among collinear orders", "method": {"name": "r²SCAN+rVV10", "program": "dft", "known_error": "On metals with no moment on V to Ni or in an f shell in our tests, it told rightly whether a magnet has a net moment or is an antiferromagnet in 4 of 7, gave moments to 7 of 18 that have no magnetic order, and made weak magnets' moments several times too large. Its competing phases and elements may have used any of our builds. Put on one zero, their energies agreed within 0.13 meV per atom in nine of ten, but about one magnetic run in fifty ended in another state."}, "notes": ["The moments are spins alone, and a site's is that within a sphere whose radius is about 0.4 of its atom's shortest bond.", "A label such as La1 counts that element's sites, in the structure's order.", "The values with spin–orbit coupling rest on a further run, with no atom moved and the spins started along c. All the others leave it out.", "r²SCAN+rVV10 can give a metal moments that are too large, or that the real one lacks, and can choose the wrong order."], "caution": "Some of these results are doubtful; see the notes after them.", "values": {"magnetic_order": "ferromagnetic", "kind_of_order_is_decided_in_this_method": true, "net_moment_μB_per_formula_unit": 2.47, "magnetisation_T": 0.1, "site_moments_μB": {"La1": [0.35, -0.02], "La2": [0.17, 0.07]}, "spin_polarisation_at_fermi_level_percent": -14, "with_spin_orbit": {"sizes_of_spin_moments_μB": {"La": {"from": 0.04, "to": 0.33}}, "net_spin_moment_μB_per_formula_unit": 2.17}, "without_it_on_the_same_k_points": {"sizes_of_spin_moments_μB": {"La": {"from": 0.04, "to": 0.33}}, "net_spin_moment_μB_per_formula_unit": 2.18}, "list_of_orders": [{"order": "parallel spins (0.3 μB on only 1/3 of the La)", "energy_meV_per_magnetic_atom": -2.6}, {"order": "parallel spins", "energy_meV_per_magnetic_atom": 0}, {"order": "spins opposed in 2/3 of the La1–La2 pairs at 3.83 Å", "energy_meV_per_magnetic_atom": 13.1}, {"order": "no moments", "energy_meV_per_magnetic_atom": 57}]}, "structure": {"cell": {"a": 8.818, "c": 4.255}, "sites": [["La", "3f", 0.4061, 0, 0], ["La", "3g", 0.7684, 0, 0.5], ["Ru", "1a", 0, 0, 0], ["Bi", "2d", "1/3", "2/3", 0.5]], "relaxed_in": "r²SCAN+rVV10", "starting_structure": "a calculated one, made by putting other elements into a structure from the Materials Project or the Crystallography Open Database and relaxing it with the learned potential PET-OMat"}, "ground_state": {"method": "r²SCAN+rVV10", "program": "dft", "energy_above_hull_meV_per_atom": 50}, "notes_on_the_results": {"notes": ["By their coarse meshes of k-points, the list's energies can be several meV off.", "The polarisation is averaged over about 0.1 eV, and is negative since it favours the minority spin.", "This is the lowest state found from eight collinear starts. The list's distances and energies, per magnetic atom, are from rougher runs with fewer k-points, on the structure relaxed from parallel spins. With the two compared states relaxed and with the full k-points, the best other state lies 23 meV per magnetic atom higher. The atoms that count as magnetic here are half of the La.", "In its magnetic order, a distortion strains the crystal by up to 0.6% and shifts atoms by up to 0.07 Å, which is averaged out in the structure that is given."]}}